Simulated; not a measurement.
{"formula": "Sr3Ca4", "space_group": "Immm", "property": "Bader charges", "method": {"name": "r²SCAN, with Bader's analysis of the density", "program": "our DFT code", "known_error": "In our tests on over 100 crystals, our DFT code's and VASP's mean charges of an element differed by 0.01 e in the median, and by about 0.3 e at most, in perchlorates, where our DFT code's match a calculation with all the electrons."}, "notes": ["Sites are numbered by element in the order of the structure's list, and are given only where an element's atoms differ by 0.05 e or more.", "A Bader charge is not an oxidation state: in a salt it's usually smaller, and in an alloy it also counts how the atoms share the space.", "Our own script averages the atoms' charges, and gives any maximum of the density on a bond between two like atoms of a non-metal or metalloid to those atoms.", "Electrons between the atoms, as in an electride, count as an atom's unless the density has a maximum there."], "caution": "The crystal's structure or ground state is in some doubt; see the notes after the results.", "values": {"mean_charges_e": {"Sr": 0.77, "Ca": -0.58}, "charges_of_unlike_sites_e": {"Ca1": -0.41, "Ca2": -0.75}, "mean_basin_volumes_Å3": {"Sr": 35.4, "Ca": 58.6}}, "structure": {"cell": {"a": 4.119, "b": 5.732, "c": 28.846}, "sites": [["Sr", "2a", 0, 0, 0], ["Sr", "4i", 0, 0, 0.1445], ["Ca", "4i", 0, 0, 0.2836], ["Ca", "4i", 0, 0, 0.4277]], "relaxed_in": "r²SCAN", "starting_structure": "a calculated one from the Alexandria database"}, "ground_state": {"method": "r²SCAN", "program": "our DFT code", "energy_above_hull_meV_per_atom": 25, "magnetic_order": "ferromagnetic", "kind_of_order_is_decided_in_this_method": false}, "notes_on_the_results": {"notes": ["The remaining notes are on the crystal's structure and ground state.", "The magnetic order is undecided, since the lowest states are too close to rank with confidence. DFT often gives a metal weak moments that the real one lacks, so this one's may not be real."]}, "run_times": {"this_property": ["Our DFT code, r²SCAN single point with Bader charges (7 atoms, 288 k-points, spin-polarised): 68 s on 16 vCPUs (AMD EPYC)."]}}